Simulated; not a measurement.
{"formula": "Ba2BiTaO6", "space_group": "C2/m", "property": "point defect", "of": {"defect": "F on O's site", "site": ["O", "8j", 0.0347, 0.2678, 0.3073]}, "method": {"name": "HSE06 supercell at one k-point, with the atoms held where r²SCAN left them after a search in PBEsol, and corrected for its size", "program": "VASP 6.6.1, with our DFT code for the band gap and the permittivities, and pydefect 0.10.1 for the correction", "known_error": "Twenty donors' levels were 0.13 eV from measured ones on average, but the eight deeper than 0.1 eV were 0.3 off and the worst 1.2."}, "notes": ["Charges from +1 to −1 were calculated, in a supercell of 60 atoms whose images lie 10.5 Å apart. There, at one mean-value k-point, away from Γ, VASP relaxed twelve defect structures with PBEsol, and then, with r²SCAN, the best at each charge that the defect held. A relaxation stops, often at its first step in the second functional, once it is predicted to gain under 4 meV more in the first or 8 meV in the second, and that gain is counted. One that runs out of steps may have up to 50 meV left. The size correction (after Kumagai and Oba) uses a static permittivity of 86 to 122 by axis. Of two sites it is on the one that is lowest at a charge of +1, by 0.01 eV in PBEsol. Its other charges were started only there, and on another site its levels may differ.", "Only the nearest neighbours are listed, so longer bonds may be left out.", "In such a compound of Bi and Ta, HSE06's gap may be too wide as well as too narrow, and the levels' depths err with it.", "The remaining notes are on the crystal's structure and ground state.", "With spin–orbit coupling a gap in r²SCAN is usually too narrow, so it needn't be nearer the real one than the gap without."], "caution": "Some of these results are doubtful; see the notes after them.", "values": {"host_band_gap_eV": 3.53, "stable_charges": [1, -1], "transition_levels": [{"charges": "+1/-1", "above_valence_band_eV": 2.88, "below_conduction_band_eV": 0.65}]}, "structure": {"cell": {"a": 10.462, "b": 6.046, "c": 6.11, "beta": 125.29}, "sites": [["Ba", "4i", 0.2488, 0, 0.7442], ["Bi", "2a", 0, 0, 0], ["Ta", "2d", 0, 0.5, 0.5], ["O", "4i", 0.2712, 0, 0.2073], ["O", "8j", 0.0347, 0.2678, 0.3073]], "relaxed_in": "r²SCAN", "starting_structure": "a calculated one from the Materials Project"}, "ground_state": {"method": "r²SCAN", "program": "our DFT code", "energy_above_hull_meV_per_atom": 10, "magnetic_order": "none"}, "notes_on_the_results": {"notes": ["The perfect crystal gains by a distortion that a defect or a carrier set off in another calculation, so it is probably unstable at 0 K, and these numbers are for the undistorted form.", "VASP then ran HSE06 on four of the defect's structures and on the perfect cell, with the atoms held. Those are the states that were stable in r²SCAN or might become so, and the hybrid hasn't tested any other charge. The valence-band top is the perfect cell's highest level, moved by r²SCAN's step from its k-point to the true top, and the gap of 3.5 eV is HSE06's by our DFT code. These values leave out spin–orbit coupling, which narrows the ground state's gap by 0.59 eV.", "As the Fermi level rises through the gap, the defect's charge goes from +1 to −1. (+1/−1) lies 2.88 eV above the valence-band top and 0.65 eV below the conduction-band bottom. It takes more than one electron at once (negative U), and there the charge 0 lies 0.23 eV higher.", "Counting from the valence-band top, the study from r²SCAN's energies, in the same gap, has (+1/0) at 2.83 eV; (0/−1) unsettled at 3.03 eV. That study's energy at a charge of 0 isn't plain r²SCAN's, whose self-interaction tends to spread a carrier. The trapped electron's energy is taken from its orbital, as calculated in the same structure without that carrier.", "At a charge of +1, it has 1 Ta at 2.18 Å, 1 Bi at 2.52 Å and 2 Ba at 2.72 Å, where O had 1 Ta at 2.00 Å, 1 Bi at 2.34 Å and 2 Ba at 2.80 to 2.83 Å, and lies 0.4 Å off the site. At a charge of −1, it has 1 Ta at 2.11 Å, 1 O at 2.53 Å and 2 Ba at 2.58 to 2.62 Å, where O had 1 Ta at 2.00 Å, 1 Bi at 2.34 Å and 2 Ba at 2.80 to 2.83 Å (of which 1 Bi is now 2.86 Å away), and lies 0.9 Å off the site, and one O atom has moved 0.7 Å away from the defect's site.", "With self-interaction taken out, the study in r²SCAN traps an electron 0.71 eV from the conduction-band bottom, at a charge of 0. Methods can differ by half an eV or more on such a carrier, even on one structure.", "At a charge of −1 at least one starting structure didn't settle, or rearranged the whole cell, and is left out.", "The remaining notes are on the crystal's structure and ground state.", "Without spin–orbit coupling, a wide gap in r²SCAN of an oxide of Bi is typically within about 10% of the measured edge of absorption."]}, "run_times": {"this_property": ["Our DFT code, r²SCAN single point (10 atoms, 4×4×4 k-mesh): 7 s on 4 vCPUs (AMD EPYC).", "Our DFT code, HSE06 single point with band energies (10 atoms, 4×4×4 k-mesh, bands at 1 k-point): 62 s on 16 vCPUs (AMD EPYC).", "Our DFT code, r²SCAN single point with band energies (10 atoms, 5×5×5 k-mesh, bands at 4 k-points): 13 s on 4 vCPUs (AMD EPYC).", "Our DFT code, r²SCAN DFPT Γ-point phonons, permittivity and Born charges with their ground state (10 atoms, 105 k-points, further k-points of its own for the field's response): 30 s on 16 vCPUs (AMD EPYC).", "Our DFT code, r²SCAN DFPT Γ-point phonons with their ground state (10 atoms, 7×7×7 k-mesh): 33 s on 16 vCPUs (AMD EPYC).", "pydefect, finite-size charge corrections, 17 runs: 2 s each on 4 vCPUs, summing to 34 s.", "Its runs, timed or not, include those on the perfect crystal, and the semilocal search for the defect's structures."]}}